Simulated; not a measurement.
{"formula": "As2Se3", "space_group": "P2_1/c", "property": "point defect", "of": {"defect": "V on As's site", "site": ["As", "4e", 0.1074, 0.1756, 0.4892]}, "method": {"name": "HSE06 supercell at one k-point, with the atoms held where r²SCAN+rVV10 left them after a search in PBEsol, and corrected for its size", "program": "VASP 6.6.1, with our DFT code for the band gap and the permittivities, and pydefect 0.10.1 for the correction", "known_error": "Twelve levels of V to Ni in five semiconductors, none an oxide or halide, lay 0.2 eV too near the valence band on average and up to 0.75."}, "notes": ["Charges from +2 to −2 were calculated, in a supercell of 60 atoms whose images lie 10.0 Å apart. There, at one mean-value k-point, away from Γ, VASP relaxed 25 defect structures with PBEsol, and then, with r²SCAN+rVV10, the best at each charge that the defect held. A relaxation stops, often at its first step in the second functional, once it is predicted to gain under 4 meV more in the first or 8 meV in the second, and that gain is counted. One that runs out of steps may have up to 50 meV left. The size correction (after Kumagai and Oba) uses a static permittivity of 7.4 to 14.9 by axis. Of two sites it is on the one that is lowest at a charge of +2, by 0.08 eV in PBEsol. Its other charges were started only there, and on another site its levels may differ.", "Where V has a partly filled d or f shell, its levels are less sure, since its structures and spins are r²SCAN's, and a hybrid too can misplace such a shell.", "Only the nearest neighbours are listed, so longer bonds may be left out.", "The remaining notes are on the crystal's structure and ground state.", "The gap in r²SCAN+rVV10 is typically 20 to 30% too narrow, by our tests."], "values": {"host_band_gap_eV": 2.0, "stable_charges": [1, 0, -1], "transition_levels": [{"charges": "+1/0", "above_valence_band_eV": 0.21, "below_conduction_band_eV": 1.79}, {"charges": "0/-1", "above_valence_band_eV": 1.26, "below_conduction_band_eV": 0.74}]}, "structure": {"cell": {"a": 4.327, "b": 10.001, "c": 12.799, "beta": 109.23}, "sites": [["As", "4e", 0.1074, 0.1756, 0.4892], ["As", "4e", 0.374, 0.1972, 0.7646], ["Se", "4e", 0.1291, 0.6195, 0.5972], ["Se", "4e", 0.3164, 0.0914, 0.3468], ["Se", "4e", 0.4409, 0.7022, 0.3782]], "relaxed_in": "r²SCAN+rVV10", "starting_structure": "a measured one from the Crystallography Open Database"}, "ground_state": {"method": "r²SCAN+rVV10", "program": "our DFT code", "energy_above_hull_meV_per_atom": 0, "magnetic_order": "none"}, "notes_on_the_results": {"notes": ["VASP then ran HSE06 on five of the defect's structures and on the perfect cell, with the atoms held. Those are the states that were stable in r²SCAN or might become so, and the hybrid hasn't tested any other charge. The valence-band top is the perfect cell's highest level, moved by r²SCAN's step from its k-point to the true top, and the gap of 2.0 eV is HSE06's by our DFT code.", "As the Fermi level rises through the gap, the defect's charge goes from +1 to 0, then −1. (+1/0) lies 0.21 eV above the valence-band top and 1.79 eV below the conduction-band bottom. (0/−1) lies 1.26 eV above the valence-band top and 0.74 eV below the conduction-band bottom.", "Counting from the valence-band top, the study from r²SCAN+rVV10's energies, in the same gap, has (+1/0) at 0.47 eV; (0/−1) at 1.29 eV.", "At a charge of +1, with one unpaired electron and 73% of the atoms' spin on one V, it has 4 Se at 2.29 to 2.56 Å, where As had 3 Se at 2.39 to 2.45 Å, and lies 0.7 Å off the site. At a charge of 0, with two unpaired electrons and 86% of the atoms' spin on one V, it has 4 Se at 2.39 to 2.62 Å, where As had 3 Se at 2.39 to 2.45 Å, and lies 0.3 Å off the site. At a charge of −1, with three unpaired electrons and 92% of the atoms' spin on one V, it has 4 Se at 2.50 to 2.72 Å, where As had 3 Se at 2.39 to 2.45 Å, and lies 0.3 Å off the site."]}, "run_times": {"this_property": ["Our DFT code, r²SCAN single point (20 atoms, 20 k-points): 11 s on 4 vCPUs (AMD EPYC).", "Our DFT code, r²SCAN single point (20 atoms, 84 k-points): 28 s on 16 vCPUs (Intel Xeon).", "Our DFT code, r²SCAN single point with band energies, 4 runs (20 atoms): from 7 s (48 k-points, bands at 4 k-points) to 19 s (20 k-points, bands at 61 k-points) on 16 vCPUs, summing to 57 s.", "Our DFT code, HSE06 single point with band energies (20 atoms, 24 k-points, bands at 3 k-points): 3.3 min on 32 vCPUs (AMD EPYC).", "Our DFT code, r²SCAN DFPT Γ-point phonons, permittivity and Born charges with their ground state (20 atoms, 45 k-points, 140-point k-mesh for the density and further k-points of its own for the field's response): 4.2 min on 16 vCPUs (AMD EPYC).", "pydefect, finite-size charge corrections, 27 runs: 2 to 3 s each on 4 vCPUs, summing to 63 s.", "Its runs, timed or not, include those on the perfect crystal, and the semilocal search for the defect's structures."]}}